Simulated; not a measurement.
{"formula": "C6H4Cl2CuN2S", "space_group": "P2_1/m", "property": "lattice thermal conductivity", "of": {"temperature_K": 600}, "method": {"name": "the phonons' Boltzmann equation with three-phonon, four-phonon and isotope scattering but none by spins, and wave-like tunnelling between branches, on forces from r²SCAN+rVV10", "program": "The DFT code, phono3py 4.13 and FourPhonon 1.3, with our own scripts for the force constants", "known_error": "In our tests near 300 K, some in PBEsol, crystals that were too anharmonic for this method or had imaginary modes came out at 0.3 to 4 times the measured value."}, "notes": ["The forces are those of the antiferromagnetic state that was calculated, at 0 K. Heat that the spins carry is left out, and so is their scattering of phonons. That scattering would lower the lattice's part, above all where the spins are disordered. In our test at 300 K, MnF₂, MnO and MnTe, and NiO and Fe₂O₃ with a U, came out at 0.7 to 1.4 times their measured conductivities, but Cr₂O₃ at 3.4 times.", "An element's sites are numbered in the order in which the structure lists them.", "Wavevectors q are in the reciprocal axes of the conventional cell.", "The remaining notes are on the crystal's structure and ground state.", "r²SCAN binds monovalent Cu in halides too weakly against divalent Cu and the metal, by 0.3 to 0.5 eV for each Cu atom in our tests against measurement. So it makes the real CuCl, CuBr and CuI unstable, and halides with less Cu too stable.", "Without a U, the gap in r²SCAN+rVV10 of a compound with moments on an open d shell can be several times too narrow.", "r²SCAN+rVV10 can choose the wrong magnetic order, or give one to a crystal that really has none."], "caution": "Some of these results are doubtful; see the notes after them.", "values": {"conductivity_W_per_m_K": null}, "structure": {"cell": {"a": 3.681, "b": 12.391, "c": 8.694, "beta": 98.87}, "sites": [["Cu", "2a", 0, 0, 0], ["C", "4f", 0.0033, 0.1342, 0.6321], ["C", "4f", 0.0316, 0.692, 0.2315], ["C", "4f", 0.0471, 0.1928, 0.5026], ["N", "4f", 0.0638, 0.6516, 0.0898], ["H", "4f", -0.0015, 0.0471, 0.6329], ["H", "4f", 0.083, 0.1511, 0.3965], ["S", "2e", 0.9037, 0.25, 0.0304], ["Cl", "4f", 0.4642, 0.0607, 0.1831]], "relaxed_in": "r²SCAN+rVV10", "starting_structure": "a measured one from the Crystallography Open Database"}, "ground_state": {"method": "r²SCAN+rVV10", "program": "dft", "energy_above_hull_meV_per_atom": 264, "magnetic_order": "antiferromagnetic"}, "notes_on_the_results": {"notes": ["The conductivity isn't settled, since the calculation gives its phonons a mean width of 15.8% of their frequencies, counting none as over 100%, which is too wide for the method, whose limit is 8%. That width may be the method's error, since the crystal has stiff bonds, with phonons up to 3233 cm⁻¹, and where such bonds swing, as in a molecular ion, this method can overstate four-phonon scattering. Without four-phonon scattering, whose calculated rates are unsure once they are so high, the mean width would be 3.0%. The fitted force constants give no imaginary phonon.", "Much of the heat would pass by tunnelling between modes, which this method overestimates in a crystal of weakly bound layers, chains or molecules. The solution itself came to 1.04 W/(m K), as a mean over directions. That and the figures below may be far off, and count as no values. In our tests, crystals that were too anharmonic mostly came out at 0.4 to 0.9 times their measured conductivities, but CuI at 4 times. The force constants were fitted to the forces in 70 randomly displaced supercells, with Born charges found by perturbation theory with PBEsol+U, on the crystal as relaxed in that, with a U of 7 eV on Cu.", "By direction, the solution came to 0.45 W/(m K) along a, 1.68 along b and 1.06 along c, and its principal values are 0.38, 1.08 and 1.68. The lowest lies 11° from the normal to b and c. The lowest isn't settled, since much of it is tunnelling between modes, which this method overestimates across weakly bound layers or chains.", "The heat capacity is 2.41 MJ/(m³ K). In displacements as large as classical thermal motion's, the cubic forces are 17% of the harmonic ones. The strongest bonds set that figure, which says little of a loosely held atom. Over all the modes, most of which carry little heat, the phonons' widths are on average 15.8% of their frequencies, and would be 3.0% without four-phonon scattering. Four-phonon collisions make 41% of the scattering of those that carry the heat.", "Half of the heat is carried by phonons below 41 cm⁻¹, and nine tenths below 163, in a spectrum that reaches 3233 and whose widest gap runs from 1624 to 3171. Half is carried by free paths of over 1.9 nm, in modes that hold 0.97% of the heat capacity. Half is carried by phonons that are faster than 1.7 km/s, and half by those that live longer than 1.1 ps. These medians follow whichever modes still carry the heat, so more scattering can raise them.", "By frequency, in steps of 25 cm⁻¹ from zero, the shares of the heat are 16, 40, 18, 6, 6, 4, 2, 1, 2 and 3%, with 3% above 250. By branch, counted from the lowest at each wavevector, the first 6 carry 22, 25, 13, 4, 7 and 1%, and the other 90 together 27%.", "These are the 8 modes with the largest shares of the heat on this mesh of 165 wavevectors, each with its number of equivalent wavevectors, its frequency, speed and lifetime, and their joint share: branch 2 at q = (1/11, 0, 1/5), ×2, 26 cm⁻¹, 2.5 km/s, 6.6 ps, 3.9%; branch 2 at q = (0, 0, 1/5), ×2, 17 cm⁻¹, 1.9 km/s, 8.4 ps, 3.3%; branch 2 at q = (1/11, 0, 0), ×2, 14 cm⁻¹, 1.9 km/s, 7.2 ps, 3.1%; branch 3 at q = (0, 0, 1/5), ×2, 28 cm⁻¹, 3.4 km/s, 2.5 ps, 3.1%; branch 2 at q = (1/11, 1/3, 0), ×4, 29 cm⁻¹, 2.3 km/s, 2.7 ps, 3.0%; branch 1 at q = (1/11, 1/3, −1/5), ×4, 26 cm⁻¹, 2.1 km/s, 3.5 ps, 3.0%; branch 3 at q = (1/11, 0, 0), ×2, 29 cm⁻¹, 3.4 km/s, 2.2 ps, 2.9%; branch 1 at q = (1/11, 1/3, 0), ×4, 25 cm⁻¹, 2.1 km/s, 3.0 ps, 2.8%. The modes nearest Γ also stand for the longer waves that the mesh misses, so their shares, and those of the lowest frequencies, depend on the mesh. The four-phonon rates are sampled at random, so the lifetime and share of a mode that is scattered mostly that way can be far off.", "It would be 26% higher without four-phonon scattering, the same with one isotope of each element, and the same by relaxation times, which treat every collision as resisting the flow. Tunnelling between modes gives 81% of it, or 0.85 W/(m K), which is left out of the shares of the heat above. Our own correction for the longest sound waves, which phono3py's mesh samples poorly, gives 3% of the conductivity. In grains of 100 nm, whose walls scatter every phonon, it is 1.04 W/(m K), or 100% as much. That includes 0.85 W/(m K) of tunnelling, which was calculated again with the walls' scattering added to the modes' widths. Of the heat in those grains, tunnelling aside, half is carried below 44 cm⁻¹ and nine tenths below 169, and the lowest three branches carry 59%. Tunnelling isn't calculated again for the mean values without four-phonon scattering and with one isotope of each element, but is held at 0.85 W/(m K).", "By the fitted force constants, the lowest optical mode at Γ is 32 cm⁻¹, moving the atoms mostly along a, with 38% of its kinetic energy on Cu, 30% on Cl and 20% on C (13% on C1); and the lowest mode of the waves that double the cell, at q = (0, 1/2, 0), is 19 cm⁻¹, moving the atoms mostly along a, with 28% of its kinetic energy on Cu, 28% on Cl, 20% on C, 11% on S and 10% on N. Under 40 cm⁻¹ the fit can be off by tens of cm⁻¹, and can hide a weak instability. A mode can be low because its atoms are heavy, so these shares needn't show which atom is held most loosely.", "At 600 K its phonons are strongly damped. Heat then also shifts their frequencies, which is left out, and can change the value by a third or more. The widths and the four-phonon share may be too high, and the conductivity too low, since the crystal has stiff bonds, with phonons up to 3233 cm⁻¹, and where such bonds swing, as in a molecular ion, this method can overstate four-phonon scattering. Hydrogen's zero-point motion is large, and its effect on the force constants is left out. In our test, r²SCAN gave LiH 1.5 times its measured conductivity, and NaH 3 times a pressed pellet's.", "In its harmonic spectrum, by frozen waves, a mode at Γ or on the zone's boundary is too soft, beside the calculation's noise, to be sure of its frequency or that it's real."]}, "run_times": {"this_property": ["Drawing of randomly displaced supercells: 3 s on 4 vCPUs (AMD EPYC).", "r²SCAN+rVV10 single point, 74 runs (spin-polarised): from 19 s (96 atoms, 2×2×2 k-mesh) to 2.1 min (160 atoms, 2×2×2 k-mesh) on 16 vCPUs, summing to 52 min.", "PBEsol+U single point, 2 runs (32 atoms, 24 k-points, spin-polarised): 8 to 11 s each on 16 vCPUs (AMD EPYC).", "PBEsol+U search for the lowest filling of the orbitals (32 atoms, 8 k-points, spin-polarised, light settings): 11 s on 4 vCPUs (AMD EPYC).", "PBEsol+U relaxation, 3 runs (32 atoms, spin-polarised): from 14 s (20 k-points, 2 steps) to 53 s (24 k-points, 15 steps) on 16 vCPUs, summing to 93 s.", "PBEsol+U single point with band energies, 2 runs (32 atoms, 84 k-points, spin-polarised): 27 s (bands at 69 k-points) and 40 s (bands at 117 k-points) on 16 vCPUs (AMD EPYC).", "PBEsol+U DFPT permittivity and Born charges with their ground state (32 atoms, 56 k-points, further k-points of its own for the field's response, spin-polarised): 1.7 min on 16 vCPUs (AMD EPYC).", "phono3py and FourPhonon, phonon Boltzmann transport with three-phonon scattering and randomly sampled four-phonon processes, after a fit of force constants to given forces (32 atoms, 165 three-phonon q-points): 12 min on 16 vCPUs (AMD EPYC).", "Together these used 18 vCPU-hours."]}}